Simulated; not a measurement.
{"formula": "Nb4CTe5", "space_group": "C2/m", "property": "orbital make-up of the electronic states", "method": {"name": "r²SCAN, with Löwdin's projections of the states", "program": "our DFT code", "known_error": "In our tests on 61 crystals, our DFT code and VASP agreed within 0.05 eV on a centre and 1 point on a share nine times in ten, but another choice of orbitals often changes a share by 10 to 60% of itself, and typically moves a centre by 0.1 eV, or by 0.3 for an early metal's d and 0.7 for a metal's p."}, "notes": ["Our DFT code projects the states on free atoms' orbitals, made orthogonal by Löwdin's method, and our own script averages over energy, so counts and shares are approximate.", "A shell's centre is the mean energy of the middle 80% of its filled states, over all its element's atoms, and its marks are the means around their 10% and 90% points. Its count includes its share of the bonds, so a formally empty shell has one too.", "Energies are from the Fermi level, and states are counted down to −17 eV. A shell may have gaps between its marks, so its centre is a mean and needn't be a level. Weight in a distant band can pull a mark far out, and the centre too.", "Densities of states are of both spins, and are converged to about 5%, except beside narrow peaks and in dips. Those at the Fermi level are averaged over about 0.1 eV, so beside a steep edge they take in its tail.", "The rest of the states lies in shells that aren't named, such as most elements' outer s, or in no orbital, as between the atoms. Most metals' empty p shells aren't projected on, so their neighbours' counts and shares take in part of that weight.", "These states are calculated without spin–orbit coupling, which would split Te 5p."], "structure": {"cell": {"a": 17.036, "b": 3.593, "c": 7.749, "beta": 103.08}, "sites": [["Nb", "4i", 0.1273, 0, 0.0658], ["Nb", "4i", 0.4971, 0, 0.1833], ["C", "2a", 0, 0, 0], ["Te", "2c", 0, 0, 0.5], ["Te", "4i", 0.3296, 0, 0.1728], ["Te", "4i", 0.3405, 0, 0.654]], "relaxed_in": "r²SCAN", "starting_structure": "a calculated one from the Alexandria database"}, "values": {"filled_shells": {"Nb 4d": {"electrons_per_atom": 4.2, "centre_eV": -3.06, "lower_mark_eV": null, "upper_mark_eV": -0.7}, "C 2p": {"electrons_per_atom": 3.2, "centre_eV": -4.65, "lower_mark_eV": -5.8, "upper_mark_eV": -3.3}, "Te 5s": {"electrons_per_atom": 1.8, "centre_eV": -11.62, "lower_mark_eV": -12.5, "upper_mark_eV": -7.8}, "Te 5p": {"electrons_per_atom": 4.2, "centre_eV": -3.25, "lower_mark_eV": -5.3, "upper_mark_eV": -1.1}}, "states_at_the_fermi_level_per_eV_per_atom": 0.3, "mean_states_per_eV_per_atom_in_ranges_from_the_fermi_level": {"−1.5 to 0 eV": 0.47, "−0.3 to 0 eV": 0.3, "0 to 0.3 eV": 0.48, "0 to 1.5 eV": 0.69}, "shares_at_the_fermi_level_percent": {"Nb 4d": 66, "Te 5p": 28, "Te 5s": 1, "C 2p": 1, "the rest": 4}, "states_at_the_fermi_level_per_eV_per_atom_of_its_element": {"Nb 4d": 0.49, "C 2p": 0.031, "Te 5s": 0.007, "Te 5p": 0.17}}, "ground_state": {"method": "r²SCAN", "program": "our DFT code", "energy_above_hull_meV_per_atom": 37, "magnetic_order": "none"}, "notes_on_the_results": {"notes": ["Part of Nb 4d lies far down, among the s bands, which pull its lower mark down to −7.6 eV, so that isn't given as a value.", "Within 1.5 eV of the Fermi level the density of states, per eV and atom and averaged over about 0.1 eV, is highest (0.97) at +1.35 eV. Within 1.5 eV of the Fermi level it is lowest (0.28) at −0.05 eV."]}, "run_times": {"this_property": ["Our DFT code, r²SCAN single point with density of states (10 atoms, 500 k-points, 3,249-point k-mesh for the density of states): 80 s on 16 vCPUs (AMD EPYC)."]}}